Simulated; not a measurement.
{"material": "amorphous Sn₅₈Zn₂₇W₁₅ oxide", "nominal_atomic_percent": {"O": 65.28, "Sn": 20.14, "W": 5.21, "Zn": 9.38}, "how_its_cells_were_made": "The learned potential PET-MAD-S 1.6 cooled 6 melts of about 99 atoms (starting temperature 3200 to 3400 K) at 70 to 76 K/ps, with its pressure corrected to DFT's, to 45% of their starting temperature, and then to 300 K in a few ps. VASP, in r²SCAN+rVV10 without spin, then relaxed each glass's atoms and volume at 0 K. Springs kept the hot anions from pairing. So fast a quench leaves more disorder than a real glass has, and the composition may really crystallise or unmix.", "cell": "Number 4 of 6. One cell's values scatter about the glass's.", "atoms_in_the_cell": {"O": 67, "Sn": 20, "W": 6, "Zn": 9}, "structure": {"method": "A learned potential's quench, last relaxed in r²SCAN+rVV10 by our DFT code.", "cubic_cell_side_angstrom": 10.888, "positions_angstrom": {"O": [[10.58, 1.36, 9.81], [10.38, 6.8, 4.07], [6.96, 4.3, 7.29], [3.38, 6.41, 7.42], [5.94, 1.84, 2.25], [5.59, 9.22, 4.72], [3.76, 3.63, 2.92], [4.09, 6.0, 0.17], [7.25, 7.14, 4.07], [9.36, 4.16, 3.12], [8.6, 7.19, 7.42], [9.59, 3.95, 0.39], [0.98, 1.59, 7.31], [6.15, 0.41, 7.06], [1.99, 3.8, 0.77], [7.69, 1.33, 0.11], [2.11, 0.81, 0.87], [2.62, 0.07, 5.58], [8.51, 9.73, 4.17], [1.08, 9.4, 10.36], [7.89, 9.4, 6.65], [10.14, 0.08, 6.11], [5.41, 0.13, 0.09], [3.56, 0.52, 8.92], [4.97, 9.09, 7.9], [2.23, 8.8, 7.95], [5.98, 6.81, 6.54], [0.64, 0.18, 3.61], [7.18, 9.63, 9.35], [7.97, 5.39, 9.47], [5.03, 3.03, 6.15], [0.19, 6.04, 1.01], [4.11, 2.41, 0.36], [9.59, 10.52, 1.02], [4.36, 5.41, 4.99], [5.45, 0.69, 4.51], [0.12, 8.77, 2.32], [8.87, 4.79, 5.6], [7.12, 9.1, 1.76], [1.85, 6.88, 9.72], [9.91, 7.43, 10.07], [0.59, 8.67, 5.4], [3.3, 8.13, 4.97], [1.04, 2.47, 2.65], [9.04, 7.03, 1.91], [2.35, 3.73, 8.81], [2.05, 3.02, 5.46], [8.54, 2.02, 8.25], [0.22, 7.28, 7.58], [1.28, 5.43, 5.96], [5.81, 1.97, 9.12], [7.82, 1.72, 5.58], [8.73, 1.47, 3.09], [6.83, 3.54, 3.95], [1.07, 5.03, 3.26], [5.74, 7.07, 9.23], [5.29, 7.06, 2.64], [2.24, 7.1, 2.47], [4.8, 4.47, 8.83], [7.03, 6.27, 0.83], [3.83, 8.72, 10.65], [10.33, 9.59, 8.33], [3.75, 9.47, 2.29], [6.47, 3.73, 0.29], [10.33, 2.77, 5.08], [10.42, 4.29, 8.08], [3.43, 1.22, 3.18]], "Sn": [[10.61, 4.88, 4.7], [5.02, 2.57, 4.07], [7.03, 10.61, 5.29], [9.83, 10.46, 2.94], [1.23, 3.68, 7.24], [6.74, 2.31, 7.3], [8.74, 5.2, 7.56], [5.91, 5.36, 10.23], [0.92, 1.26, 5.22], [5.5, 10.79, 8.93], [10.11, 0.78, 7.99], [3.83, 7.61, 1.41], [3.77, 7.74, 8.91], [9.1, 5.84, 0.19], [9.83, 8.84, 6.45], [5.0, 5.02, 6.91], [1.89, 7.45, 6.32], [5.16, 7.26, 4.75], [3.83, 10.24, 4.14], [6.87, 8.15, 7.91]], "W": [[8.51, 2.87, 4.13], [0.5, 8.11, 9.29], [0.42, 7.04, 2.53], [7.29, 7.44, 2.33], [6.01, 1.97, 0.51], [2.6, 2.36, 1.8]], "Zn": [[0.14, 3.97, 1.68], [3.77, 2.49, 9.22], [0.39, 0.16, 0.2], [3.57, 10.52, 0.54], [2.49, 5.03, 10.26], [7.9, 10.21, 0.16], [2.68, 4.6, 4.29], [9.05, 2.52, 10.16], [2.67, 10.67, 7.46]]}}, "density": {"method": "The volume that VASP's r²SCAN+rVV10 gave after the learned potential's quench.", "known_error": "It was 4% from the measured density (root mean square) in 45 oxide glasses and dense films.", "g_per_cm3": 6.61}, "thermal_conductivity": {"method": "Calculated by the harmonic theory of Allen and Feldman, in r²SCAN+rVV10 without spin, by our plane-wave PAW DFT code. That relaxed the cell's atoms again at its volume, to 0.003 eV/Å, and found its force constants by perturbation theory, at 500 eV and Γ. They were interpolated to 4×4×4 wavevectors, with the long-ranged forces of the Born charges. A mode's diffusivity sums its couplings to the others by the heat flux, and we gave that sum's delta function a Gaussian's standard deviation of 1 meV, which is four spacings of the lower half of the modes. The modes have Bose–Einstein statistics, and the structure is frozen at every temperature. Anharmonicity, the long free paths of sound waves, any electrons' heat and a film's interfaces are left out.", "known_error": "It usually reads low, and it failed its check on films. For about 55 bulk oxide glasses at room temperature, it gave a median 0.8 of the measured value, and 0.65 to 1.1 for eight in ten. About a quarter of those were measured as diffusivities, which we multiplied by our own heat capacities. For 19 oxide and nitride films the median was 0.8 too, but that range was 0.5 to 1.6, and it predicted the changes between one laboratory's films no better than assuming none. In–Zn and In–Ga–Zn oxides read 0.45 to 0.75, and no oxide of Hf or Zr could be checked. Other temperatures are nearly unchecked, and the cold values can be much lower still, as Si₃N₄'s was at 100 K.", "at_300_k_w_per_m_k": 0.752, "along_x_y_and_z_at_300_k_w_per_m_k": [0.77, 0.744, 0.741], "by_temperature_w_per_m_k": {"100 K": 0.418, "150 K": 0.553, "200 K": 0.644, "250 K": 0.707, "300 K": 0.752, "400 K": 0.807, "500 K": 0.837, "600 K": 0.855}}, "dielectric_response": {"method": "Perturbation theory in r²SCAN+rVV10 by our DFT code, on a shifted 2×2×2 mesh, with the ions' part from the harmonic modes at Γ. One soft mode can dominate that part in a cell.", "known_error": "These weren't themselves checked against measurements. In 356 oxide cells both constants were a median 2% above those of a method in VASP, whose static constant erred by about 25% against measured oxides. That one was 1.6 to 1.8 times too high for five of nine films with much La or Zr, and only 0.4 to 0.6 of the four highest measured constants, those of Nb₂O₅, SrTa₂O₆, LaLuO₃ and a bismuth borate.", "electronic_dielectric_constant": 4.34, "static_dielectric_constant": 18.4, "mean_born_charges_e": {"O": -2.1, "Sn": 4.2, "W": 5.95, "Zn": 2.33}}, "run_times": ["r²SCAN+rVV10 relaxation, perturbation theory with a field and Allen–Feldman sums in our DFT code (102 atoms): 647 s on 16 vCPUs (AMD EPYC)."]}